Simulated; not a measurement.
{"formula": "SrNiSi2O6", "space_group": "C2/c", "property": "infrared spectrum", "method": {"name": "r²SCAN+U (U = 2.4 eV on Ni), from the harmonic vibrations at Γ and the Born charges, with those charges from Berry phases, and with the electronic permittivity in HSE06", "program": "dft", "known_error": "In our tests of r²SCAN on 200 measured infrared and Raman lines of 41 crystals, half of the frequencies were within 1.6% and nine in ten within 7%, soft ones worst, but no intensity was compared with a measurement; none of those tests was on a magnet."}, "notes": ["In our tests HSE06's electronic permittivity was 5% below the measured one in MnO, and 7 to 25% below PBEsol+U's in four oxides.", "By symmetry, the optical modes are 14Ag + 16Bg, seen in Raman spectra alone; and 13Au + 14Bu, seen in infrared spectra alone.", "Only a few kinds of bond are examined in naming a mode's motion, so it may also stretch others.", "The lines are at their harmonic, transverse frequencies. Stability away from Γ wasn't calculated. Intensities are areas, averaged over directions and for a mole of the formula as it's written. A relative one has the largest as 100, and is null where symmetry forbids the line. Brackets give the direction of the field that is absorbed. Only the main shares of the kinetic energy are given.", "The remaining notes are on the crystal's structure and ground state.", "In our tests on oxides of divalent Mn or Ni, the gap in r²SCAN with a U was mostly too narrow, by up to 1.8 eV.", "r²SCAN+U can choose the wrong magnetic order, or give one to a crystal that really has none."], "caution": "Some of these results are doubtful; see the notes after them.", "values": {"infrared_active_lines": 27, "strongest_line_cm-1": 856, "its_intensity_km_per_mol": 1078, "total_intensity_km_per_mol": 6853, "highest_polar_longitudinal_frequency_cm-1": 1114, "lines": [{"frequency_cm-1": 72, "symmetry": "Bu (⊥ b)", "relative_intensity": 9, "raman_active": false, "kinetic_energy": "Sr 51%, O 34%"}, {"frequency_cm-1": 76, "symmetry": "Bg", "relative_intensity": null, "raman_active": true, "kinetic_energy": "Sr 81%"}, {"frequency_cm-1": 132, "symmetry": "Ag", "relative_intensity": null, "raman_active": true, "kinetic_energy": "Sr 79%"}, {"frequency_cm-1": 139, "symmetry": "Bg", "relative_intensity": null, "raman_active": true, "kinetic_energy": "Sr 69%, O 25%"}, {"frequency_cm-1": 160, "symmetry": "Bg", "relative_intensity": null, "raman_active": true, "kinetic_energy": "O 42%, Sr 23%, Ni 22%"}, {"frequency_cm-1": 162, "symmetry": "Ag", "relative_intensity": null, "raman_active": true, "kinetic_energy": "O 57%, Si 43%"}, {"frequency_cm-1": 178, "symmetry": "Au (∥ b)", "relative_intensity": 0, "raman_active": false, "kinetic_energy": "Ni 39%, Sr 38%, O 17%"}, {"frequency_cm-1": 179, "symmetry": "Bg", "relative_intensity": null, "raman_active": true, "kinetic_energy": "Ni 62%, O 17%"}, {"frequency_cm-1": 190, "symmetry": "Bu (⊥ b)", "relative_intensity": 5, "raman_active": false, "kinetic_energy": "Sr 65%, Ni 21%"}, {"frequency_cm-1": 194, "symmetry": "Bu (⊥ b)", "relative_intensity": 1, "raman_active": false, "kinetic_energy": "O 46%, Ni 30%, Si 20%"}, {"frequency_cm-1": 196, "symmetry": "Au (∥ b)", "relative_intensity": 13, "raman_active": false, "kinetic_energy": "O 47%, Sr 30%, Si 16%"}, {"frequency_cm-1": 197, "symmetry": "Ag", "relative_intensity": null, "raman_active": true, "kinetic_energy": "Ni 88%"}, {"frequency_cm-1": 223, "symmetry": "Bu (⊥ b)", "relative_intensity": 7, "raman_active": false, "kinetic_energy": "O 55%, Ni 38%"}, {"frequency_cm-1": 236, "symmetry": "Ag", "relative_intensity": null, "raman_active": true, "kinetic_energy": "O 78%, Si 20%"}, {"frequency_cm-1": 241, "symmetry": "Bg", "relative_intensity": null, "raman_active": true, "kinetic_energy": "Ni 72%, O 19%"}, {"frequency_cm-1": 260, "symmetry": "Au (∥ b)", "relative_intensity": 6, "raman_active": false, "kinetic_energy": "O 56%, Ni 31%"}, {"frequency_cm-1": 267, "symmetry": "Ag", "relative_intensity": null, "raman_active": true, "kinetic_energy": "O 67%, Si 16%"}, {"frequency_cm-1": 269, "symmetry": "Bu (⊥ b)", "relative_intensity": 14, "raman_active": false, "kinetic_energy": "O 62%, Ni 18%"}, {"frequency_cm-1": 275, "symmetry": "Bg", "relative_intensity": null, "raman_active": true, "kinetic_energy": "O 57%, Ni 23%"}, {"frequency_cm-1": 286, "symmetry": "Bu (⊥ b)", "relative_intensity": 23, "raman_active": false, "kinetic_energy": "O 70%, Ni 20%"}, {"frequency_cm-1": 305, "symmetry": "Ag", "relative_intensity": null, "raman_active": true, "kinetic_energy": "O 90%"}, {"frequency_cm-1": 310, "symmetry": "Au (∥ b)", "relative_intensity": 0, "raman_active": false, "kinetic_energy": "O 89%"}, {"frequency_cm-1": 332, "symmetry": "Bg", "relative_intensity": null, "raman_active": true, "kinetic_energy": "O 84%"}, {"frequency_cm-1": 337, "symmetry": "Bg", "relative_intensity": null, "raman_active": true, "kinetic_energy": "O 85%"}, {"frequency_cm-1": 346, "symmetry": "Bu (⊥ b)", "relative_intensity": 6, "raman_active": false, "kinetic_energy": "O 66%, Si 26%"}, {"frequency_cm-1": 350, "symmetry": "Au (∥ b)", "relative_intensity": 5, "raman_active": false, "kinetic_energy": "O 97%"}, {"frequency_cm-1": 356, "symmetry": "Ag", "relative_intensity": null, "raman_active": true, "kinetic_energy": "O 78%, Si 18%"}, {"frequency_cm-1": 373, "symmetry": "Bg", "relative_intensity": null, "raman_active": true, "kinetic_energy": "O 81%"}, {"frequency_cm-1": 381, "symmetry": "Ag", "relative_intensity": null, "raman_active": true, "kinetic_energy": "O 90%"}, {"frequency_cm-1": 393, "symmetry": "Bu (⊥ b)", "relative_intensity": 2, "raman_active": false, "kinetic_energy": "O 87%"}, {"frequency_cm-1": 406, "symmetry": "Au (∥ b)", "relative_intensity": 3, "raman_active": false, "kinetic_energy": "O 69%, Si 29%"}, {"frequency_cm-1": 440, "symmetry": "Bg", "relative_intensity": null, "raman_active": true, "kinetic_energy": "O 67%, Si 29%"}, {"frequency_cm-1": 441, "symmetry": "Bu (⊥ b)", "relative_intensity": 87, "raman_active": false, "kinetic_energy": "O 69%, Si 26%"}, {"frequency_cm-1": 458, "symmetry": "Au (∥ b)", "relative_intensity": 21, "raman_active": false, "kinetic_energy": "O 73%, Si 24%"}, {"frequency_cm-1": 489, "symmetry": "Bu (⊥ b)", "relative_intensity": 2, "raman_active": false, "kinetic_energy": "O 71%, Si 27%"}, {"frequency_cm-1": 494, "symmetry": "Ag", "relative_intensity": null, "raman_active": true, "kinetic_energy": "O 77%, Si 23%"}, {"frequency_cm-1": 499, "symmetry": "Au (∥ b)", "relative_intensity": 32, "raman_active": false, "kinetic_energy": "O 80%, Si 20%"}, {"frequency_cm-1": 512, "symmetry": "Ag", "relative_intensity": null, "raman_active": true, "kinetic_energy": "O 70%, Si 30%"}, {"frequency_cm-1": 515, "symmetry": "Bg", "relative_intensity": null, "raman_active": true, "kinetic_energy": "O 98%"}, {"frequency_cm-1": 520, "symmetry": "Au (∥ b)", "relative_intensity": 3, "raman_active": false, "kinetic_energy": "O 99%"}, {"frequency_cm-1": 534, "symmetry": "Bg", "relative_intensity": null, "raman_active": true, "kinetic_energy": "O 75%, Si 23%"}, {"frequency_cm-1": 624, "symmetry": "Bu (⊥ b)", "relative_intensity": 19, "raman_active": false, "kinetic_energy": "O 64%, Si 34%"}, {"frequency_cm-1": 658, "symmetry": "Ag", "relative_intensity": null, "raman_active": true, "kinetic_energy": "O 70%, Si 30%"}, {"frequency_cm-1": 670, "symmetry": "Au (∥ b)", "relative_intensity": 4, "raman_active": false, "kinetic_energy": "Si 85%, O 15%", "motion": "stretches Si–O"}, {"frequency_cm-1": 700, "symmetry": "Bg", "relative_intensity": null, "raman_active": true, "kinetic_energy": "Si 80%, O 20%", "motion": "stretches Si–O"}, {"frequency_cm-1": 856, "symmetry": "Bu (⊥ b)", "relative_intensity": 100, "raman_active": false, "kinetic_energy": "O 80%, Si 20%", "motion": "stretches Si–O"}, {"frequency_cm-1": 856, "symmetry": "Ag", "relative_intensity": null, "raman_active": true, "kinetic_energy": "O 80%, Si 20%", "motion": "stretches Si–O"}, {"frequency_cm-1": 893, "symmetry": "Bg", "relative_intensity": null, "raman_active": true, "kinetic_energy": "O 82%, Si 18%", "motion": "stretches Si–O"}, {"frequency_cm-1": 894, "symmetry": "Au (∥ b)", "relative_intensity": 25, "raman_active": false, "kinetic_energy": "O 81%, Si 19%", "motion": "stretches Si–O"}, {"frequency_cm-1": 946, "symmetry": "Bu (⊥ b)", "relative_intensity": 82, "raman_active": false, "kinetic_energy": "O 66%, Si 34%", "motion": "stretches Si–O"}, {"frequency_cm-1": 958, "symmetry": "Au (∥ b)", "relative_intensity": 32, "raman_active": false, "kinetic_energy": "O 88%", "motion": "stretches Si–O"}, {"frequency_cm-1": 967, "symmetry": "Bg", "relative_intensity": null, "raman_active": true, "kinetic_energy": "O 85%", "motion": "stretches Si–O"}, {"frequency_cm-1": 995, "symmetry": "Ag", "relative_intensity": null, "raman_active": true, "kinetic_energy": "O 69%, Si 31%", "motion": "stretches Si–O"}, {"frequency_cm-1": 1019, "symmetry": "Bg", "relative_intensity": null, "raman_active": true, "kinetic_energy": "O 54%, Si 45%", "motion": "stretches Si–O"}, {"frequency_cm-1": 1025, "symmetry": "Ag", "relative_intensity": null, "raman_active": true, "kinetic_energy": "O 55%, Si 45%", "motion": "stretches Si–O"}, {"frequency_cm-1": 1025, "symmetry": "Bu (⊥ b)", "relative_intensity": 71, "raman_active": false, "kinetic_energy": "O 55%, Si 45%", "motion": "stretches Si–O"}, {"frequency_cm-1": 1035, "symmetry": "Au (∥ b)", "relative_intensity": 67, "raman_active": false, "kinetic_energy": "O 56%, Si 44%", "motion": "stretches Si–O"}]}, "structure": {"cell": {"a": 9.822, "b": 9.184, "c": 5.261, "beta": 104.9}, "sites": [["Sr", "4e", 0, 0.1992, 0.25], ["Ni", "4e", 0, 0.5921, 0.25], ["Si", "8f", 0.2166, 0.0909, 0.7892], ["O", "8f", 0.1145, 0.4215, 0.1361], ["O", "8f", 0.1463, 0.2461, 0.7085], ["O", "8f", 0.1531, 0.0151, 0.0226]], "relaxed_in": "r²SCAN+U (U = 2.4 eV on Ni)", "starting_structure": "a calculated one from the Open Quantum Materials Database"}, "ground_state": {"method": "r²SCAN+U", "program": "dft", "energy_above_hull_meV_per_atom": 0, "magnetic_order": "antiferromagnetic"}, "notes_on_the_results": {"notes": ["The second strongest line, at 441 cm⁻¹, is 87% as strong as the strongest, so a small error could make them change places.", "The Born charges, as means over directions and each element's atoms, are 2.53 for Sr, 2.13 for Ni, 3.29 for Si and −1.87 for O. A line's dipole needn't follow from the mean Born charges, since their principal values run from −2.85 to −1.32 for O."]}, "run_times": {"this_property": ["r²SCAN+U finite-difference Γ-point phonons with their ground state (40 atoms, 24 k-points, spin-polarised): 10 min on 16 vCPUs (Intel Xeon).", "r²SCAN+U single point with Berry-phase polarisation, 31 runs (40 atoms, 45 k-points, spin-polarised): 9 to 86 s each on 16 vCPUs, summing to 21 min.", "HSE06 single point (40 atoms, 6 k-points, spin-polarised): 21 s on 16 vCPUs (AMD EPYC).", "HSE06 DFPT permittivity and Born charges with their ground state (40 atoms, 6 k-points, further k-points of its own for the field's response, spin-polarised): 5.0 min on 32 vCPUs (Intel Xeon).", "Together these used 11 vCPU-hours."]}}